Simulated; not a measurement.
{"formula": "CoIrTe4", "space_group": "P2/m", "property": "band gap", "method": {"name": "HSE06, without phonons or spin–orbit coupling", "program": "dft", "known_error": "In our tests HSE06 closed several narrow gaps, of up to 0.3 eV, and an optical one of 0.75 eV. A zero can also be false where the real crystal has a lower symmetry."}, "notes": ["The calculation keeps the crystal's symmetry, so it could miss a gap that needs orbitals or charges to order, or atoms to pair."], "structure": {"cell": {"a": 5.494, "b": 3.856, "c": 6.653, "beta": 90.17}, "sites": [["Co", "1a", 0, 0, 0], ["Ir", "1f", 0, 0.5, 0.5], ["Te", "2m", 0.2513, 0, 0.6763], ["Te", "2n", 0.2389, 0.5, 0.1563]], "relaxed_in": "r²SCAN+rVV10", "starting_structure": "a calculated one from the Alexandria database"}, "values": {"band_gap_eV": 0.0, "band_gap_with_spin_orbit_eV": null}, "ground_state": {"method": "r²SCAN+rVV10", "program": "dft", "energy_above_hull_meV_per_atom": 41, "band_gap_eV": 0.0, "band_gap_with_spin_orbit_eV": 0.0, "magnetic_order": "none"}, "notes_on_the_results": {"notes": ["HSE06 with spin–orbit coupling wasn't run, since so plain a metal would have no gap with it either."]}, "run_times": {"this_property": ["HSE06 single point with band energies (6 atoms, 96 k-points, bands at 10 k-points): 22 s on 16 vCPUs (AMD EPYC).", "HSE06 single point (6 atoms, 96 k-points): 17 s on 16 vCPUs (AMD EPYC).", "Together these used 10 vCPU-minutes."]}}